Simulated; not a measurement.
{"formula": "Sm2ReO5", "space_group": "P4/n", "property": "elastic stiffness", "method": {"name": "r²SCAN, from the stresses under strains of about 1% with the atoms relaxed, at 0 K", "program": "our DFT code", "known_error": "In our tests of r²SCAN on semiconductors and insulators without moments, the bulk modulus was typically 6% from the measured one (167 crystals), and the shear modulus 4%, mostly too high (57)."}, "notes": ["The constants are the independent ones, in Voigt's notation, with x along a and y in the plane of a and b.", "The first three moduli are a polycrystal's, as Hill's means of Reuss's and Voigt's bounds, and they give the sound speeds and the Debye temperature. The hydrostatic bulk modulus is a single crystal's, in the limit of zero pressure. The minimum conductivity is Cahill's estimate of what vibrations alone would carry in the same solid fully disordered, at high temperature, and isn't the crystal's.", "An elastically stable crystal can still have unstable vibrations.", "With 4f held in the core, any softening from those electrons' order or their response to a strain is left out. In our tests on 19 such crystals of trivalent lanthanides, eight of them elements, the bulk modulus was typically 4% from the measured one.", "The values leave out spin–orbit coupling.", "The remaining notes are on the crystal's structure and ground state.", "Sm is calculated as trivalent, with its 4f electrons held in the core, so their moment and levels are left out. Its PAW file is pslibrary's, regenerated with an added f projector that was set by agreement with VASP.", "Sm's empty 4f level may really lie below the conduction band, and narrow the gap.", "The gap in r²SCAN is typically 20 to 30% too narrow, by our tests.", "With spin–orbit coupling a gap in r²SCAN is usually too narrow, so it needn't be nearer the real one than the gap without.", "The ground state's values with spin–orbit coupling are our DFT code's without it, plus the changes that VASP finds in r²SCAN, since our DFT code can't add it with our PAW files that hold 4f electrons in the core."], "caution": "The crystal's structure or ground state is in some doubt; see the notes after the results.", "structure": {"origin_choice": 2, "cell": {"a": 8.633, "c": 5.76}, "sites": [["Sm", "8g", 0.0996, 0.6078, 0.2495], ["Re", "2c", 0.25, 0.25, 0.1537], ["Re", "2c", 0.25, 0.25, 0.5411], ["O", "2a", 0.25, 0.75, 0], ["O", "2b", 0.25, 0.75, 0.5], ["O", "8g", 0.0504, 0.3411, 0.1005], ["O", "8g", 0.0507, 0.1605, 0.6029]], "relaxed_in": "r²SCAN", "starting_structure": "a calculated one from the Materials Project"}, "values": {"bulk_modulus_GPa": 147, "shear_modulus_GPa": 68.0, "young_modulus_GPa": 177, "poisson_ratio": 0.3, "elastically_stable": true, "elastic_constants_GPa": {"C11": 269, "C12": 128, "C13": 90.6, "C33": 195, "C44": 68.2, "C66": 65.0, "C16": 6.0}, "density_g_per_cm3": 8.77, "hydrostatic_bulk_modulus_GPa": 144, "bulk_modulus_bounds_GPa": [144, 150], "shear_modulus_bounds_GPa": [67.6, 68.4], "universal_anisotropy_index": 0.11, "bulk_over_shear_modulus": 2.16, "young_moduli_along_x_y_z_GPa": [192, 192, 153], "linear_compressibilities_along_x_y_z_per_TPa": [1.71, 1.71, 3.54], "longitudinal_sound_speed_km_per_s": 5.2, "transverse_sound_speed_km_per_s": 2.78, "mean_sound_speed_km_per_s": 3.11, "debye_temperature_K": 390, "minimum_lattice_thermal_conductivity_W_per_m_K": 1.1}, "ground_state": {"method": "r²SCAN", "program": "our DFT code", "energy_above_hull_meV_per_atom": 0, "magnetic_order_without_4f_moments": "none"}, "notes_on_the_results": {"notes": ["The remaining notes are on the crystal's structure and ground state.", "The ground state's band edges weren't searched for again with spin–orbit coupling, so its gap with that may be too wide."]}, "run_times": {"this_property": ["Our DFT code, r²SCAN relaxation in a fixed cell for the elastic constants, 5 runs (32 atoms, 54 k-points): from 19 s (3 steps) to 48 s (6 steps) on 16 vCPUs (AMD EPYC), summing to 3.0 min."]}}